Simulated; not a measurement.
{"material": "amorphous Si₈₃B₁₇ oxynitride with 60% N", "nominal_atomic_percent": {"B": 6.87, "N": 35.74, "O": 23.83, "Si": 33.56}, "how_its_cells_were_made": "The learned potential PET-MAD-S 1.6 cooled 6 melts of about 102 atoms (starting temperature 3900 to 4300 K) at 110 to 120 K/ps, with its pressure corrected to DFT's, to 45% of their starting temperature, and then to 300 K in a few ps. VASP, in r²SCAN+rVV10 without spin, then relaxed each glass's atoms and volume at 0 K. Springs kept the hot anions from pairing. So fast a quench leaves more disorder than a real glass has, and the composition may really crystallise or unmix.", "caution": "Some of these results are doubtful; see the notes after them.", "cell": "Number 2 of 6. One cell's values scatter about the glass's.", "atoms_in_the_cell": {"B": 7, "N": 37, "O": 25, "Si": 35}, "structure": {"method": "A learned potential's quench, last relaxed in r²SCAN+rVV10 by our DFT code.", "cubic_cell_side_angstrom": 11.148, "positions_angstrom": {"B": [[6.92, 7.12, 5.22], [5.28, 6.44, 1.14], [11.0, 1.19, 5.14], [9.21, 4.02, 3.35], [10.25, 6.63, 2.06], [4.3, 6.97, 8.01], [7.24, 10.68, 7.68]], "N": [[3.48, 5.69, 4.62], [5.33, 1.03, 3.85], [1.52, 2.19, 1.99], [9.51, 9.16, 4.89], [4.38, 10.49, 1.67], [5.52, 3.72, 5.2], [10.1, 3.14, 3.08], [8.81, 7.06, 1.96], [10.47, 8.63, 7.48], [7.61, 7.52, 4.05], [10.43, 0.49, 8.99], [8.49, 10.77, 10.88], [11.08, 6.83, 9.56], [8.13, 4.82, 3.8], [5.65, 6.55, 4.89], [6.86, 0.33, 1.97], [3.1, 7.13, 8.83], [0.86, 2.16, 4.9], [5.36, 8.02, 8.13], [8.25, 8.22, 9.1], [7.65, 9.54, 6.97], [2.4, 6.78, 0.02], [10.48, 7.18, 3.38], [4.23, 6.54, 2.07], [8.22, 0.51, 4.61], [8.95, 9.77, 2.56], [10.98, 5.96, 1.13], [4.28, 5.65, 7.3], [7.21, 8.76, 0.45], [4.0, 9.26, 10.29], [3.51, 1.7, 5.96], [6.61, 6.15, 1.51], [2.18, 4.15, 6.37], [4.02, 10.69, 7.81], [10.99, 0.12, 4.17], [10.15, 1.19, 6.34], [1.79, 4.81, 9.08]], "O": [[6.47, 10.28, 8.98], [2.57, 10.82, 3.55], [1.24, 4.35, 3.72], [8.01, 2.91, 5.85], [1.05, 6.43, 5.33], [2.85, 4.44, 1.44], [7.22, 2.62, 3.36], [2.44, 9.14, 1.45], [10.97, 0.48, 0.53], [7.53, 0.81, 7.36], [10.45, 4.31, 10.23], [1.21, 2.49, 10.44], [7.42, 7.01, 6.53], [1.87, 6.75, 2.85], [3.48, 3.0, 3.65], [1.6, 1.41, 7.4], [2.38, 0.33, 0.02], [3.98, 8.53, 3.78], [4.34, 2.06, 1.44], [5.08, 6.74, 10.93], [8.64, 6.21, 10.7], [1.9, 10.55, 6.0], [11.1, 3.04, 8.11], [10.54, 9.3, 10.26], [1.2, 8.84, 4.25]], "Si": [[9.09, 8.21, 3.46], [4.51, 2.29, 4.69], [10.25, 5.83, 10.79], [7.16, 3.6, 4.64], [1.32, 10.41, 4.49], [7.89, 10.23, 1.3], [3.35, 9.64, 2.75], [10.16, 8.24, 9.06], [10.99, 1.42, 7.85], [5.14, 0.75, 2.11], [4.32, 6.91, 3.75], [1.18, 1.36, 0.49], [2.97, 0.29, 6.84], [0.84, 7.33, 3.98], [7.11, 8.06, 7.76], [7.77, 7.11, 0.61], [4.79, 5.26, 5.62], [10.16, 10.91, 10.42], [3.25, 10.17, 0.41], [2.77, 4.96, 7.73], [1.94, 5.13, 4.93], [0.59, 2.9, 3.32], [2.6, 6.07, 1.57], [7.03, 1.02, 3.52], [7.67, 9.47, 10.11], [9.31, 9.13, 6.5], [4.76, 9.61, 8.75], [0.53, 3.61, 9.5], [3.74, 7.54, 10.43], [3.09, 2.95, 2.07], [1.62, 6.47, 9.67], [8.47, 1.37, 6.1], [9.43, 10.58, 4.0], [1.99, 2.48, 6.11], [7.6, 6.23, 2.92]]}}, "density": {"method": "The volume that VASP's r²SCAN+rVV10 gave after the learned potential's quench.", "known_error": "It was 4% from the measured density (root mean square) in 45 oxide glasses and dense films.", "caution": "Some of these results are doubtful; see the notes after them.", "g_per_cm3": 2.37, "notes_on_the_results": {"caution": ["In this cell, 7.3% of the volume lies over 2.2 Å from any atom, where another cell of this glass has 0%. Such holes can put the density, the conductivity and the dielectric constants far under a dense film's."]}}, "thermal_conductivity": {"method": "Calculated by the harmonic theory of Allen and Feldman, in r²SCAN+rVV10 without spin, by our plane-wave PAW DFT code. That relaxed the cell's atoms again at its volume, to 0.003 eV/Å, and found its force constants by perturbation theory, at 500 eV and Γ. They were interpolated to 4×4×4 wavevectors, with the long-ranged forces of the Born charges. A mode's diffusivity sums its couplings to the others by the heat flux, and we gave that sum's delta function a Gaussian's standard deviation of 1.7 meV, which is four spacings of the lower half of the modes. The modes have Bose–Einstein statistics, and the structure is frozen at every temperature. Anharmonicity, the long free paths of sound waves, any electrons' heat and a film's interfaces are left out.", "known_error": "It usually reads low, and it failed its check on films. For about 55 bulk oxide glasses at room temperature, it gave a median 0.8 of the measured value, and 0.65 to 1.1 for eight in ten. About a quarter of those were measured as diffusivities, which we multiplied by our own heat capacities. For 19 oxide and nitride films the median was 0.8 too, but that range was 0.5 to 1.6, and it predicted the changes between one laboratory's films no better than assuming none. In–Zn and In–Ga–Zn oxides read 0.45 to 0.75, and no oxide of Hf or Zr could be checked. Other temperatures are nearly unchecked, and the cold values can be much lower still, as Si₃N₄'s was at 100 K.", "at_300_k_w_per_m_k": 0.981, "along_x_y_and_z_at_300_k_w_per_m_k": [0.958, 1.06, 0.93], "by_temperature_w_per_m_k": {"100 K": 0.396, "150 K": 0.607, "200 K": 0.768, "250 K": 0.889, "300 K": 0.981, "400 K": 1.11, "500 K": 1.19, "600 K": 1.24}}, "dielectric_response": {"method": "Perturbation theory in r²SCAN+rVV10 by our DFT code, on a shifted 2×2×2 mesh, with the ions' part from the harmonic modes at Γ. One soft mode can dominate that part in a cell.", "known_error": "These weren't themselves checked against measurements. In 356 oxide cells both constants were a median 2% above those of a method in VASP, whose static constant erred by about 25% against measured oxides. That one was 1.6 to 1.8 times too high for five of nine films with much La or Zr, and only 0.4 to 0.6 of the four highest measured constants, those of Nb₂O₅, SrTa₂O₆, LaLuO₃ and a bismuth borate.", "electronic_dielectric_constant": 2.97, "static_dielectric_constant": 5.92, "mean_born_charges_e": {"B": 1.97, "N": -2.16, "O": -1.83, "Si": 3.19}}, "notes_on_the_results": {"caution": ["In this cell, as last relaxed in r²SCAN+rVV10 by our DFT code, boron has only two neighbours within 2 Å at 1 of 7 sites. The learned potential's fast quench often leaves such atoms, which a real glass needn't have. In r²SCAN+rVV10, cells with them typically have a harmonic mode at 1,800 to 2,100 cm⁻¹, which cells without them lack."]}, "run_times": ["r²SCAN+rVV10 relaxation, perturbation theory with a field and Allen–Feldman sums in our DFT code (104 atoms): 289 s on 16 vCPUs (AMD EPYC)."]}